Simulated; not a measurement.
{"material": "amorphous Si₁O₀.₄₄N₁.₀₄ on Si₃Ge", "family": "amorphous insulators on silicon, germanium and other cubic channels", "design": {"channel": "Si3Ge", "host": "Si", "guest": null, "share": 0.1, "nitrogen": 0.7}, "what": "band alignment of amorphous Si₁O₀.₄₄N₁.₀₄ and Si₃Ge(001), as the mean of 10 stacks", "method": "A stack is periodic, with two abrupt interfaces on Si₃Ge(001), and has no native oxide, interlayer, hydrogen or fixed charge. The insulator has just enough extra anions to take the electrons of the faces' cut bonds. The channel is an unstrained, ordered cell of eight atoms, and not a random alloy. The insulator was melted and quenched between the faces by the learned potential PET-MAD, with every mass set to 25 u, under restraints that keep the channel whole, its back bonds free of anions, the anions apart and the film unpolarised. Then r²SCAN relaxed it for up to about eight steps at one k-point, with the channel's inner planes held, and lined up the two sides by the potentials at their atoms. The insulator's edges are medians over 5 cells of the glass alone, which PET-MAD quenched and r²SCAN relaxed. They are from PBE0 with 1/ε∞ of exact exchange, in one snapshot of PET-MAD's zero-point and 300 K vibrations. The channel's edges are HSE06's at r²SCAN's lattice, with the valence edge raised as spin–orbit coupling raises r²SCAN's. The code is our DFT code, but for the channel's lattice and spin–orbit shift and the glass's ε∞, which are VASP's. The optical permittivity is from r²SCAN in VASP.", "check_against_measurements": {"summary": "This method failed its check, against internal photoemission from one group on 12 channels and photoemission from seven groups on silicon. Between channels, a change in the insulator's conduction edge over the channel's valence edge was 0.68 eV off (root mean square), where 0.5 was allowed and predicting no change gives 0.70. A change of insulator was 0.69 eV off for electrons, against 0.64, and 0.87 for holes, against 0.92. Without silica, both were about twice as far off as predicting no change. Against internal photoemission, the conduction edges of insulators other than silica lay 0.5 eV too low on silicon, on average, and 0.5 eV too high on germanium. Barriers for holes were 0.7 eV too high on average, and Al₂O₃'s and HfO₂'s on silicon 0.9 to 2.3 eV too high. Nine of the alloy channels weren't compared, SiGe among them. The channel's gap, which the barrier for electrons subtracts, is unchecked, as are the density, the permittivity and the bonds.", "properties": {}}, "caveats": ["The potential feels no long-range field, and it sets where the ions near the interface end up, and so the interface's dipole. Melting eight pairs again in r²SCAN moved their mean barriers by up to 0.7 eV, and the standard errors leave that out.", "A stack has a gap if r²SCAN gives it over 0.3 eV at its one k-point. The others are averaged in, and the mean is unsound if they are the majority.", "By our own rule, a cell is partly crystallised if its cations' strongest Bragg peak is over half a perfect crystal's. Glassy ones have 0.15 to 0.4 of it, and some lie between.", "The hybrid's gaps of these glasses can miss those of real films by about 2 eV either way. Silica's is 9.9 eV against a measured 8.9 (Afanas'ev and Stesmans, 2000)."], "against_photoemission": "This very pair wasn't compared. In the check's Si₀.₅₇Hf₀.₄₃O₁.₂₆N₀.₄₉ on Si, the insulator's conduction edge over the channel's valence edge is 0.38 eV above one group's measured value, and the barrier for holes is 0.60 eV above one group's measured value. Nitrogen moves the valence edge, and this design may miss by another amount.", "percent_of_stacks_with_a_gap": 30.0, "channel_gap_ev": 0.915, "values": {"electron_barrier_ev": null, "hole_barrier_ev": null, "insulator_gap_ev": 5.788, "density_g_cm3": 2.609, "optical_permittivity": 3.225}, "standard_errors_of_sampling": {"electron_barrier_ev": 0.277, "hole_barrier_ev": 0.188, "insulator_gap_ev": 0.233, "density_g_cm3": 0.05, "optical_permittivity": 0.064}, "standard_deviation_between_stacks_ev": 0.584, "with_the_glass_edges_from": {"r2scan": {"electron_barrier_ev": null, "hole_barrier_ev": null}, "hse06": {"electron_barrier_ev": null, "hole_barrier_ev": null}, "dielectric_dependent_pbe0_at_rest": {"electron_barrier_ev": null, "hole_barrier_ev": null}}, "partly_crystallised_but_counted_with_the_rest": {"stacks": "0 of 10", "cells_of_the_glass": "0 of 5"}, "definitions": "The barrier for holes is the channel's valence edge less the insulator's, and that for electrons is the insulator's conduction edge less the channel's. By our own rule, the glass's valence edge passes over one filled level for every 20 anions, which in oxides usually puts it 0.2 to 0.7 eV under the highest, and with nitrogen can put it further. Its conduction edge passes over up to as many empty levels that are spread over fewer than ten atoms.", "notes_on_the_results": {"why_null": "Most of this design's stacks have no gap, so charge can cross their interfaces and pin the line-up. The mean barriers are left null, as are those of each stack with no gap."}, "run_times": ["r²SCAN and HSE06 on the channel's crystal in our DFT code (8 atoms): 120 s on 16 vCPUs (Intel Xeon).", "melt, quench and vibrations of the glass with PET-MAD, 6 runs (129 atoms): 2,822 to 3,154 s each on 4 vCPUs (AMD EPYC).", "r²SCAN relaxation of the glass in our DFT code, 5 runs (129 atoms): 83 to 142 s each on 16 vCPUs (AMD EPYC, Intel Xeon).", "levels of the glass in our DFT code, once with HSE06 and twice with dielectric-dependent PBE0, 5 runs (129 atoms): 141 to 441 s each on 16 vCPUs (AMD EPYC, Intel Xeon).", "r²SCAN relaxation of the glass in our DFT code, with no result: 363 s on 16 vCPUs (Intel Xeon).", "melt and quench of the insulator on the channel with PET-MAD, 10 runs (249 atoms): 1,221 to 1,538 s each on 16 vCPUs (AMD EPYC).", "r²SCAN relaxation of the stack in our DFT code, 10 runs (249 atoms): 135 to 434 s each on 16 vCPUs (AMD EPYC, Intel Xeon)."]}